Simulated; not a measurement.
{"formula": "Ba4Y2Cu5O14", "space_group": "Cm", "property": "relaxed structure and formation energy", "method": {"name": "r²SCAN", "program": "dft", "known_error": "On oxides and halides in our tests, it missed measured formation enthalpies by 0.07 eV per atom and volumes by 1% on average. Its competing phases and elements may have used any of our builds. Put on one zero, their energies agreed within 0.13 meV per atom in nine of ten, but about one magnetic run in fifty ended in another state."}, "notes": ["The hull is built from a list of measured and predicted phases of these elements, in the same method. Most of those were relaxed by a learned potential and then loosely by DFT, which in a few left the potential's cell as it was.", "In our tests the cohesive energies of 22 transition metals missed by 0.4 eV per atom on average, and a compound carries its elements' errors in proportion.", "The states at the Fermi level are averaged over about 0.1 eV.", "A label such as Ba1 counts that element's sites, in the structure's order.", "The formation energy is relative to bcc Ba, hcp Y (ferromagnetic in r²SCAN, unlike the real metal; the moments lower that metal by about 40 meV per Y atom), fcc Cu and O₂ molecules.", "Without a U, r²SCAN can turn an insulating oxide or halide with moments into a metal.", "r²SCAN can give a metal moments that are too large, or that the real one lacks, and can choose the wrong order."], "caution": "Some of these results are doubtful; see the notes after them.", "values": {"formation_energy_eV_per_atom": -2.053, "energy_above_hull_meV_per_atom": 66, "cohesive_energy_eV_per_atom": 5.08, "band_gap_eV": 0.0, "states_at_fermi_level_per_eV_per_atom": 0.33, "unenhanced_sommerfeld_coefficient_mJ_per_K2_per_mol_of_atoms": 0.78, "density_g_per_cm3": 6.09, "volume_Å3_per_atom": 13.84, "magnetic_order": "ferrimagnetic", "kind_of_order_is_decided_in_this_method": false, "net_moment_μB_per_formula_unit": 0.47, "dimensions_of_bonding": 3, "is_polar": true, "nearest_neighbours_Å": {"Cu–O": 1.78, "Y–O": 2.3, "Ba–O": 2.7}, "neighbours": {"Ba1": "10 O at 2.70 to 3.01 Å", "Ba2": "10 O (9 at 2.75 to 2.93 and 1 at 3.35 Å)", "Y": "8 O at 2.30 to 2.49 Å [YO₈ cube]", "Cu1": "4 O at 1.81 Å [CuO₄ square]", "Cu2 and Cu4": "5 O (4 at 1.92 to 1.94 and 1 at 2.27 to 2.32 Å) [CuO₅ square pyramid]", "Cu3 and Cu5": "4 O at 1.78 to 1.92 Å [CuO₄ square]", "O1 and O5": "2 Cu (1 at 1.84 and 1 at 2.27 to 2.32 Å) (179 to 180° apart) and 4 Ba at 2.70 to 2.74 Å", "O2, O6 and O9": "1 Cu at 1.81 Å, 2 Y at 2.30 to 2.31 Å and 2 Ba at 2.89 to 2.93 Å", "O3, O7 and O10": "2 Cu at 1.92 to 1.94 Å (164 to 166° apart), 2 Y at 2.47 to 2.49 Å and 2 Ba at 2.92 to 2.95 Å", "O4 and O8": "1 Cu at 1.78 to 1.80 Å and 4 Ba at 2.75 to 2.81 Å", "O11": "2 Cu at 1.92 Å (165° apart) and 4 Ba at 2.74 to 3.35 Å"}, "shortest_distances_of_other_pairs_Å": {"Y–Cu": 3.02, "Cu–Cu": 3.18, "Ba–Cu": 3.34, "Ba–Y": 3.47, "Ba–Ba": 3.8, "Y–Y": 3.81}, "lowest_mixture_of_other_formulas": [{"formula": "BaCu2O4", "space_group": "Cmmm", "share_of_atoms": 0.467, "formation_energy_eV_per_atom": -1.446, "structure_is_from": "our own calculations"}, {"formula": "Ba4YCu3O9", "space_group": "Pm-3n", "share_of_atoms": 0.34, "formation_energy_eV_per_atom": -2.271, "structure_is_from": "the Materials Project"}, {"formula": "Y2O3", "space_group": "Ia-3", "share_of_atoms": 0.15, "formation_energy_eV_per_atom": -3.871, "structure_is_from": "the Materials Project"}, {"formula": "Ba4Cu2O7", "space_group": "P2_1/c", "share_of_atoms": 0.043, "formation_energy_eV_per_atom": -2.115, "structure_is_by_analogy": true}], "energy_above_that_mixture_meV_per_atom": 66}, "structure": {"cell": {"a": 7.662, "b": 7.622, "c": 12.404, "beta": 107.24}, "sites": [["Ba", "4b", 0, 0.25, 0], ["Ba", "4b", 0.2091, 0.2496, 0.3859], ["Y", "4b", 0.3459, 0.2501, 0.679], ["Cu", "2a", 0.0416, 0, 0.565], ["Cu", "2a", 0.1704, 0, 0.8337], ["Cu", "2a", 0.344, 0, 0.1812], ["Cu", "2a", 0.67, 0, 0.833], ["Cu", "2a", 0.8451, 0, 0.1841], ["O", "2a", 0.265, 0, 0.0256], ["O", "2a", 0.2804, 0, 0.5703], ["O", "2a", 0.4118, 0, 0.8137], ["O", "2a", 0.438, 0, 0.3309], ["O", "2a", 0.7672, 0, 0.0284], ["O", "2a", 0.8078, 0, 0.57], ["O", "2a", 0.9094, 0, 0.8135], ["O", "2a", 0.9383, 0, 0.3358], ["O", "4b", 0.0438, 0.2372, 0.5703], ["O", "4b", 0.1588, 0.251, 0.8108], ["O", "4b", 0.31, 0.25, 0.1807]], "relaxed_in": "r²SCAN", "before_relaxation": {"source": "a calculated one from the Materials Project", "space_group": "Cm", "cell": {"a": 7.761, "b": 7.785, "c": 12.702, "beta": 107.7}, "sites": [["Ba", "4b", 0, 0.25, 0], ["Ba", "4b", 0.1946, 0.2502, 0.3885], ["Y", "4b", 0.3409, 0.25, 0.68], ["Cu", "2a", 0.0343, 0, 0.5668], ["Cu", "2a", 0.1668, 0, 0.8323], ["Cu", "2a", 0.3416, 0, 0.184], ["Cu", "2a", 0.6662, 0, 0.8309], ["Cu", "2a", 0.8437, 0, 0.188], ["O", "2a", 0.2665, 0, 0.0305], ["O", "2a", 0.2738, 0, 0.5718], ["O", "2a", 0.4078, 0, 0.8124], ["O", "2a", 0.4189, 0, 0.3343], ["O", "2a", 0.7688, 0, 0.0345], ["O", "2a", 0.7998, 0, 0.5718], ["O", "2a", 0.906, 0, 0.8124], ["O", "2a", 0.9216, 0, 0.3397], ["O", "4b", 0.037, 0.2364, 0.5722], ["O", "4b", 0.1564, 0.2512, 0.8117], ["O", "4b", 0.3327, 0.2496, 0.1898]]}}, "notes_on_the_results": {"notes": ["DFT reaches this structure both by itself and after a learned potential has taken the relaxation's first steps. No distortion of lower symmetry was looked for, except any that an order of spins or orbitals brings, so the crystal may be unstable against one.", "Through its 10 O, Ba1 shares faces with 4 Ba, 1 Y and 4 Cu, edges with 1 Ba and 4 Cu, and corners with 6 Ba and 4 Y. Through its 10 O, Ba2 shares faces with 4 Ba and 1 Y, edges with 1 Ba and 6 Cu, and corners with 6 Ba and 4 Y. Through its 8 O, Y shares faces with 2 Ba, edges with 4 Y and 6 Cu, and corners with 8 Ba. Through its 4 O, Cu1 shares edges with 4 Ba and 4 Y. Through their 5 O, Cu2 and Cu4 each share faces with 4 Ba, edges with 4 Y, and corners with 5 Cu (Cu–O–Cu 164 to 180°). Through their 4 O, Cu3 and Cu5 each share edges with 8 Ba, and corners with 3 Cu (Cu–O–Cu 165 to 180°).", "No other structure of this formula was found to lie lower.", "The magnetic order is undecided, since the lowest states are too close to rank with confidence."]}, "run_times": {"relaxation_and_ground_state": ["The learned potential PET-MAD, first guess at the structure, which DFT may not use (25 atoms): 12 s on 4 vCPUs (AMD EPYC).", "r²SCAN single point, 2 runs (25 atoms, 24 k-points, spin-polarised): 92 s to 2.0 min each on 4 vCPUs (Intel Xeon).", "r²SCAN single point, 18 runs: from 21 s (25 atoms, 75 k-points, light settings) to 12 min (50 atoms, 162 k-points, spin-polarised) on 16 vCPUs (Intel Xeon), summing to 36 min.", "r²SCAN relaxation, 4 runs (25 atoms): from 72 s (48 k-points, spin-polarised, 6 steps) to 3.6 min (120 k-points, spin-polarised, 8 steps) on 16 vCPUs (Intel Xeon), summing to 9.2 min.", "r²SCAN single point with band energies (25 atoms, 324 k-points, bands at 164 k-points, spin-polarised): 2.6 min on 16 vCPUs (Intel Xeon).", "Together these used 13 vCPU-hours."]}}